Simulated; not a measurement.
{"formula": "PbS", "space_group": "Pm-3m", "property": "relaxed structure and formation energy", "method": {"name": "r²SCAN", "program": "dft", "known_error": "On compounds other than oxides and halides in our tests, it missed measured formation enthalpies by 0.06 eV per atom and volumes by 1.6% on average. Its competing phases and elements may have used any of our builds. Put on one zero, their energies agreed within 0.13 meV per atom in nine of ten, but about one magnetic run in fifty ended in another state."}, "notes": ["A learned potential took the relaxation's first steps, and DFT finished it. No distortion of lower symmetry was looked for, except any that an order of spins or orbitals brings, so the crystal may be unstable against one.", "The hull is built from a list of measured and predicted phases of these elements, in the same method. Most of those were relaxed by a learned potential and then loosely by DFT, which in a few left the potential's cell as it was.", "Without spin–orbit coupling, which lowers free atoms of Tl, Pb, Bi and Po, the cohesive energy is too high.", "The formation energy is relative to fcc Pb and orthorhombic S₈."], "values": {"formation_energy_eV_per_atom": -0.401, "energy_above_hull_meV_per_atom": 265, "cohesive_energy_eV_per_atom": 3.29, "band_gap_eV": 0.0, "states_at_fermi_level_per_eV_per_atom": null, "unenhanced_sommerfeld_coefficient_mJ_per_K2_per_mol_of_atoms": null, "density_g_per_cm3": 8.26, "volume_Å3_per_atom": 24.06, "magnetic_order": "none", "formation_energy_with_spin_orbit_eV_per_atom": -0.288, "band_gap_with_spin_orbit_eV": 0.0, "states_at_fermi_level_with_spin_orbit_per_eV_per_atom": null, "dimensions_of_bonding": 3, "is_polar": false, "nearest_neighbours_Å": {"Pb–S": 3.15}, "neighbours": {"Pb": "8 S at 3.15 Å and 6 Pb at 3.64 Å [PbS₈ cube]", "S": "8 Pb at 3.15 Å"}, "lowest_mixture_of_other_formulas": [{"formula": "PbS2", "space_group": "I4/mcm", "share_of_atoms": 0.75, "formation_energy_eV_per_atom": -0.399, "structure_is_from": "the Materials Project"}, {"formula": "Pb", "share_of_atoms": 0.25}], "energy_above_that_mixture_meV_per_atom": -102}, "measured": ["Measured on PbS (phase not stated): band gap 0.4 eV (298 K, depends on assumed effective masses, p-n junction measurements).", "Measured on PbS (NaCl type, Fm-3m): band gap 0.42 eV.", "Measured on PbS (Fm-3m): band gap 0.41 eV (bulk).", "Measured on PbS (Fm-3m): cohesive energy 570 kJ/mol (heats of formation).", "Measured on PbS (Fm-3m): cohesive energy 574.2 kJ/mol, or 2.976 eV per atom (298 K).", "Measured on PbS (galena, Fm-3m): density 7.6 g/cm³.", "Measured on PbS (galena, Fm-3m): density 7.58 g/cm³ (specific gravity).", "Measured on PbS (cubic, Fm-3m): density 7.5 g/cm³.", "Measured on PbS (Fm-3m): formation enthalpy -100.4 kJ/mol (298 K).", "Measured on PbS (Fm-3m): formation enthalpy -100.4 kJ/mol, or -0.5203 eV/atom (298 K).", "Measured on PbS (Fm-3m): formation enthalpy -98 kJ/mol (give or take 0.023, at 298 K, by oxide melt solution calorimetry).", "Measured on PbS (Fm-3m): volume 25.86 Å³/atom (120 K, diffraction).", "Measured on PbS (Fm-3m): volume 25.98 Å³/atom (200 K, diffraction).", "Measured on PbS (Fm-3m): volume 26.15 Å³/atom (diffraction)."], "structure": {"cell": {"a": 3.637}, "sites": [["Pb", "1a", 0, 0, 0], ["S", "1b", 0.5, 0.5, 0.5]], "relaxed_in": "r²SCAN", "before_relaxation": {"source": "a calculated one from the Materials Project", "space_group": "Pm-3m", "cell": {"a": 3.654}, "sites": [["Pb", "1a", 0, 0, 0], ["S", "1b", 0.5, 0.5, 0.5]]}}, "notes_on_the_results": {"notes": ["The values with spin–orbit coupling rest on a further run, with no atom moved. All the others leave it out. In our tests on four compounds of Pb, formation energies lay 0.12 eV per atom below measured enthalpies on average without the coupling, and 0.03 below with it. The states vary steeply with energy near the Fermi level, so their average can be far from the density at that level itself.", "Through its 8 S, Pb shares faces with 6 Pb, edges with 12 Pb, and corners with 8 Pb.", "The crystal lies 265 meV per atom above another structure of this formula, a measured one (COD 9013402) in space group Fm-3m. That structure has a formation energy of −0.666 eV per atom and 26.7 Å³ per atom, and is listed with 2 atoms in its primitive cell. On its own mesh of k-points, that structure's gap is 1.0 eV in r²SCAN.", "No moments survive from a start with parallel spins.", "It has no gap, as the valence and conduction bands overlap, by at least 0.31 eV.", "With spin–orbit coupling it has no gap, as the valence and conduction bands overlap by at least 1.39 eV. Without it there is none, as they overlap by at least 0.31 eV. The two overlaps come from different k-points, so a change in them needn't all be the coupling's.", "No value is given for the states at the Fermi level or the Sommerfeld coefficient, since the states vary too steeply with energy there for an average to describe them."]}, "run_times": {"relaxation_and_ground_state": ["r²SCAN single point, 3 runs (2 atoms): from 5 s (256 k-points, spin-polarised) to 6 s (1,024 k-points, light settings) on 4 vCPUs, summing to 16 s.", "r²SCAN relaxation, 2 runs (2 atoms): 6 s (2,048 k-points, 4 steps) and 6 s (4,394 k-points, 2 steps) on 4 vCPUs (AMD EPYC).", "r²SCAN single point with band energies, 4 runs (2 atoms, 11×11×11 k-mesh): from 4 s (bands at 12 k-points) to 6 s (bands at 14 k-points) on 4 vCPUs, summing to 21 s.", "r²SCAN single point with density of states (2 atoms, 2,916 k-points): 6 s on 4 vCPUs (AMD EPYC).", "r²SCAN+SOC single point with density of states (2 atoms, 2,916 k-points): 10 s on 4 vCPUs (AMD EPYC).", "r²SCAN+SOC single point with band energies (2 atoms, 2,916 k-points, bands at 9 k-points): 10 s on 4 vCPUs (AMD EPYC).", "Together these used 5.0 vCPU-minutes."]}}